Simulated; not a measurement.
{"formula": "Cs3TaS4", "space_group": "Pnma", "property": "Bader charges", "method": {"name": "r²SCAN+rVV10, with Bader's analysis of the density", "program": "our DFT code", "known_error": "In our tests on over 100 crystals, our DFT code's and VASP's mean charges of an element differed by 0.01 e in the median, and by about 0.3 e at most, in perchlorates, where our DFT code's match a calculation with all the electrons."}, "notes": ["A Bader charge is not an oxidation state: in a salt it's usually smaller, and in an alloy it also counts how the atoms share the space.", "Our own script averages the atoms' charges, and gives any maximum of the density on a bond between two like atoms of a non-metal or metalloid to those atoms.", "The values leave out spin–orbit coupling.", "The remaining notes are on the crystal's structure and ground state.", "The gap in r²SCAN+rVV10 is typically 20 to 30% too narrow, by our tests."], "values": {"mean_charges_e": {"Cs": 0.82, "Ta": 2.05, "S": -1.13}, "mean_basin_volumes_Å3": {"Cs": 38.5, "Ta": 14.6, "S": 37.8}}, "structure": {"cell": {"a": 9.91, "b": 11.494, "c": 9.93}, "sites": [["Cs", "4c", 0.1492, 0.25, 0.0872], ["Cs", "8d", 0.0461, 0.5393, 0.2915], ["Ta", "4c", 0.2222, 0.25, 0.5179], ["S", "4c", 0.0095, 0.25, 0.43], ["S", "4c", 0.2076, 0.25, 0.7461], ["S", "8d", 0.1678, 0.5861, 0.9522]], "relaxed_in": "r²SCAN+rVV10", "starting_structure": "a measured one from the Crystallography Open Database"}, "ground_state": {"method": "r²SCAN+rVV10", "program": "our DFT code", "energy_above_hull_meV_per_atom": 0, "magnetic_order": "none"}, "run_times": {"this_property": ["Our DFT code, r²SCAN+rVV10 single point with Bader charges (32 atoms, 36 k-points): 28 s on 16 vCPUs (AMD EPYC)."]}}